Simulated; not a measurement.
{"formula": "Tl2Bi2SnS6", "space_group": "P-31m", "property": "relaxed structure and formation energy", "method": {"name": "r²SCAN+rVV10", "program": "dft"}, "notes": ["A learned potential took the relaxation's first steps, and DFT finished it. No distortion of lower symmetry was looked for, except any that an order of spins or orbitals brings, so the crystal may be unstable against one.", "The values with spin–orbit coupling rest on a further run, with no atom moved. All the others leave it out. In our tests on four compounds of Pb, formation energies lay 0.12 eV per atom below measured enthalpies on average without the coupling, and 0.03 below with it.", "The hull is built from a list of measured and predicted phases of these elements, in the same method. Most of those were relaxed by a learned potential and then loosely by DFT, which in a few left the potential's cell as it was.", "Without spin–orbit coupling, which lowers free atoms of Tl, Pb, Bi and Po, the cohesive energy is too high.", "Our list of phases has no other structure of this formula, so none was compared.", "Its two gaps alone don't show whether spin–orbit coupling has inverted the bands.", "Without spin–orbit coupling, the gap in r²SCAN+rVV10 of a compound of Pb, Bi or Po can be far wider than the real one, as it is in PbTe and Bi₂Te₃."], "caution": "Some of these results are doubtful; see the notes after them.", "structure": {"cell": {"a": 6.789, "c": 7.555}, "sites": [["Tl", "2c", "1/3", "2/3", 0], ["Bi", "2d", "1/3", "2/3", 0.5], ["Sn", "1b", 0, 0, 0.5], ["S", "6k", 0.306, 0, 0.2954]], "relaxed_in": "r²SCAN+rVV10", "before_relaxation": {"source": "a calculated one, made by putting other elements into a structure from the Materials Project or the Crystallography Open Database and relaxing it with the learned potential PET-OMat", "space_group": "P-31m", "cell": {"a": 6.896, "c": 7.652}, "sites": [["Tl", "2c", "1/3", "2/3", 0], ["Bi", "2d", "1/3", "2/3", 0.5], ["Sn", "1b", 0, 0, 0.5], ["S", "6k", 0.3067, 0, 0.2982]]}}, "values": {"formation_energy_eV_per_atom": -0.453, "energy_above_hull_meV_per_atom": 54, "cohesive_energy_eV_per_atom": 3.34, "band_gap_eV": 0.18, "gap_is_direct": false, "least_direct_gap_eV": 0.94, "density_g_per_cm3": 6.26, "volume_Å3_per_atom": 27.42, "magnetic_order": "none", "formation_energy_with_spin_orbit_eV_per_atom": -0.362, "band_gap_with_spin_orbit_eV": 0.1, "least_direct_gap_with_spin_orbit_eV": 0.59, "dimensions_of_bonding": 3, "is_polar": false, "nearest_neighbours_Å": {"Sn–S": 2.59, "Bi–S": 2.82, "Tl–S": 3.25}, "neighbours": {"Tl": "6 S at 3.25 Å [TlS₆ octahedron, angles 78 to 106°]", "Bi": "6 S at 2.82 Å [BiS₆ octahedron, angles 83 to 93°]", "Sn": "6 S at 2.59 Å [SnS₆ octahedron]", "S": "1 Sn at 2.59 Å, 2 Bi at 2.82 Å and 2 Tl at 3.25 Å"}, "shortest_distances_of_other_pairs_Å": {"Tl–Bi": 3.78, "Tl–Tl": 3.92, "Bi–Bi": 3.92, "Bi–Sn": 3.92}, "lowest_mixture_of_other_formulas": [{"formula": "TlBiS2", "space_group": "R-3m", "share_of_atoms": 0.727, "formation_energy_eV_per_atom": -0.502, "structure_is_from": "the Materials Project"}, {"formula": "SnS2", "space_group": "P-3m1", "share_of_atoms": 0.273, "formation_energy_eV_per_atom": -0.521, "structure_is_from": "the Materials Project"}], "energy_above_that_mixture_meV_per_atom": 54}, "notes_on_the_results": {"notes": ["With a gap as narrow as this crystal's, r²SCAN+rVV10 can put the wrong valley lowest, as it does in Ge.", "Through its 6 S, Tl shares faces with 2 Bi, edges with 3 Tl, and corners with 6 Bi and 6 Sn. Through its 6 S, Bi shares faces with 2 Tl, edges with 3 Bi and 3 Sn, and corners with 6 Tl. Through its 6 S, Sn shares edges with 6 Bi, and corners with 12 Tl.", "The formation energy is relative to hcp Tl, rhombohedral Bi, grey Sn and orthorhombic S₈.", "No moments survive from a start with parallel spins.", "The band gap is indirect, from Γ to a point near k = (0.33, 0.33, 0.29). The least direct gap lies at Γ. Here k is in the reciprocal axes of the conventional cell."], "on_the_method": {"known_error": "On compounds with a large volume per atom in our tests, it missed measured formation enthalpies by 0.06 eV per atom and volumes by 1.7% on average. Its competing phases and elements may have used any of our builds. Put on one zero, their energies agreed within 0.13 meV per atom in nine of ten, but about one magnetic run in fifty ended in another state."}}, "run_times": {"relaxation_and_ground_state": ["r²SCAN+rVV10 single point, 4 runs (11 atoms): from 8 s (4×4×4 k-mesh) to 15 s (4×4×4 k-mesh, spin-polarised, light settings) on 4 vCPUs (Intel Xeon), summing to 48 s.", "r²SCAN+rVV10 relaxation, 2 runs (11 atoms): 10 s (150 k-points, 2 steps) and 12 s (81 k-points, 6 steps) on 16 vCPUs (Intel Xeon).", "r²SCAN+rVV10 single point with band energies (11 atoms, 81 k-points, bands at 67 k-points): 10 s on 16 vCPUs (Intel Xeon).", "r²SCAN+rVV10 single point with band energies, 2 runs (11 atoms, 81 k-points): 15 s (bands at 21 k-points) and 21 s (bands at 26 k-points) on 4 vCPUs (Intel Xeon).", "r²SCAN+rVV10+SOC single point with band energies, 2 runs (11 atoms, 4×4×4 k-mesh): 9 s (with a search for the band edges over many further k-points) and 10 s (bands at 10 k-points) on 16 vCPUs (Intel Xeon).", "Together these used 19 vCPU-minutes."]}}